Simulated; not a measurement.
{"formula": "NH4CdBr3", "space_group": "Pnma", "property": "band gap", "method": {"name": "HSE06, without phonons or spin–orbit coupling, but for the values that name the coupling", "program": "dft", "known_error": "In our tests on ten ionic halides to which it gave 4 to 6 eV, HSE06 was 1.1 to 2.6 eV narrower than the measured band gap."}, "notes": ["HSE06's band edges were sought on its k-mesh, at points where the ground state's bands lie at or near their edges, and where its own levels pointed to a narrower gap. So a place that symmetry doesn't fix is usually taken from those bands, and is only rough.", "Coordinates of k are in the reciprocal axes of the conventional cell."], "values": {"band_gap_eV": 4.06, "gap_type": "indirect", "valence_top_at": "near k = (0, 0.17, 0.5)", "conduction_bottom_at": "Γ", "least_direct_gap_eV": 4.19, "least_direct_gap_at": "Γ", "band_gap_with_spin_orbit_eV": 4.0}, "structure": {"cell": {"a": 9.53, "b": 4.134, "c": 15.418}, "sites": [["N", "4c", 0.0512, 0.25, 0.1743], ["H", "4c", 0.0801, 0.25, 0.1104], ["H", "4c", 0.1381, 0.25, 0.2134], ["H", "8d", -0.011, 0.0517, 0.1868], ["Cd", "4c", 0.3372, 0.25, 0.9443], ["Br", "4c", 0.2198, 0.25, 0.7854], ["Br", "4c", 0.3321, 0.25, 0.5055], ["Br", "4c", 0.475, 0.25, 0.1047]], "relaxed_in": "r²SCAN+rVV10", "starting_structure": "a calculated one from the Materials Project"}, "ground_state": {"method": "r²SCAN+rVV10", "program": "dft", "energy_above_hull_meV_per_atom": 0, "band_gap_eV": 3.43, "magnetic_order": "none"}, "notes_on_the_results": {"notes": ["The gap with spin–orbit coupling is HSE06's, less the 0.06 eV that the coupling takes from the gap in r²SCAN on this structure."]}, "run_times": {"this_property": ["HSE06 single point with band energies (36 atoms, 10 k-points, bands at 7 k-points): 49 s on 16 vCPUs (AMD EPYC).", "r²SCAN single point (36 atoms, 16 k-points): 15 s on 4 vCPUs (AMD EPYC).", "r²SCAN single point (36 atoms, 72 k-points): 13 s on 16 vCPUs (AMD EPYC).", "r²SCAN single point with band energies, 2 runs (36 atoms, 16 k-points): 9 s (bands at 11 k-points) and 18 s (bands at 46 k-points) on 16 vCPUs (AMD EPYC).", "r²SCAN+SOC single point with band energies (36 atoms, 16 k-points, with a search for the band edges over many further k-points): 27 s on 16 vCPUs (AMD EPYC).", "Together these used 32 vCPU-minutes.", "Of these, the runs added for a study of the band edges with spin–orbit coupling (methods run: r²SCAN, r²SCAN+SOC) used 19 vCPU-minutes.", "A calculation may also rest on runs that weren't added for it."]}}